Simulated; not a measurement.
{"formula": "Zn3Co2Fe12O24", "space_group": "Imm2", "property": "electric field gradients and quadrupole couplings", "method": {"name": "r²SCAN+U (U = 2.3 eV on Co and 2.5 eV on Fe)", "program": "dft", "known_error": "In our tests on 74 crystals, none a known magnet or with a U, 83 quadrupole couplings lay typically 10% from the measured ones, but small ones can be far off, and in four salts with nearly degenerate d orbitals Fe's Mössbauer splittings were mostly 1.6 to 3 times too large."}, "notes": ["The gradients are for atoms at rest. Vzz is the tensor's principal value of largest size. A coupling is the size of eQVzz/h, for the isotope's tabulated quadrupole moment Q (Stone, IAEA, INDC(NDS)-0833, 2021). A site's number counts its element's sites in the structure's order.", "The gradients are those of the magnetic state, whose order, uneven filling of the orbitals or slight distortion can give a site a gradient or an asymmetry that the structure's symmetry forbids. Where it makes a site's atoms differ, the largest is given. An NQR line leaves out the hyperfine field of that order, which would split it.", "The remaining notes are on the crystal's structure and ground state.", "In our tests on oxides, the gap in r²SCAN with a U missed measured ones by 0.5 eV on average, and was about as often too wide as too narrow.", "r²SCAN+U can choose the wrong magnetic order, or give one to a crystal that really has none."], "caution": "Some of these results are doubtful; see the notes after them.", "structure": {"cell": {"a": 5.978, "b": 17.949, "c": 8.401}, "sites": [["Zn", "2a", 0, 0, 0], ["Zn", "4d", 0, 0.3357, 0.0058], ["Co", "4d", 0, 0.1671, 0.2538], ["Fe", "4c", 0.2529, 0, 0.3775], ["Fe", "4d", 0, 0.0801, 0.6301], ["Fe", "4d", 0, 0.2488, 0.6305], ["Fe", "4d", 0, 0.4177, 0.6239], ["Fe", "8e", 0.2503, 0.1662, 0.8772], ["O", "4c", 0.2161, 0, 0.6], ["O", "4c", 0.2711, 0, 0.134], ["O", "4d", 0, 0.0787, 0.3678], ["O", "4d", 0, 0.0908, 0.8684], ["O", "4d", 0, 0.2438, 0.8705], ["O", "4d", 0, 0.2527, 0.3839], ["O", "4d", 0, 0.4015, 0.397], ["O", "4d", 0, 0.4228, 0.8639], ["O", "8e", 0.2268, 0.1665, 0.6367], ["O", "8e", 0.2369, 0.3308, 0.6257]], "relaxed_in": "r²SCAN+U (U = 2.3 eV on Co and 2.5 eV on Fe)", "starting_structure": "a calculated one from the Materials Project"}, "values": {"sites": {"Zn1": {"Vzz_1e21_V_per_m2": 0.62, "asymmetry": 0.5, "isotope": "67Zn", "quadrupole_coupling_size_MHz": 1.83, "highest_NQR_line_MHz": 0.526}, "Zn2": {"Vzz_1e21_V_per_m2": 1.34, "asymmetry": 0.03, "isotope": "67Zn", "quadrupole_coupling_size_MHz": 3.94, "highest_NQR_line_MHz": 1.18}, "Co": {"Vzz_1e21_V_per_m2": -16.1, "asymmetry": 0.0, "Vzz_axis": "at 54° to its shortest bond (to O)", "isotope": "59Co", "quadrupole_coupling_size_MHz": 163, "highest_NQR_line_MHz": 35.0}, "Fe1": {"Vzz_1e21_V_per_m2": -5.78, "asymmetry": 0.2}, "Fe2": {"Vzz_1e21_V_per_m2": 5.77, "asymmetry": 0.73}, "Fe3": {"Vzz_1e21_V_per_m2": 0.82, "asymmetry": 0.98}, "Fe4": {"Vzz_1e21_V_per_m2": -5.59, "asymmetry": 0.28}, "Fe5": {"Vzz_1e21_V_per_m2": -5.04, "asymmetry": 0.18}, "O1": {"Vzz_1e21_V_per_m2": -2.84, "asymmetry": 0.43, "isotope": "17O", "quadrupole_coupling_size_MHz": 1.76, "highest_NQR_line_MHz": 0.509}, "O2": {"Vzz_1e21_V_per_m2": 2.8, "asymmetry": 0.4, "isotope": "17O", "quadrupole_coupling_size_MHz": 1.73, "highest_NQR_line_MHz": 0.504}, "O3": {"Vzz_1e21_V_per_m2": -4.23, "asymmetry": 0.39, "isotope": "17O", "quadrupole_coupling_size_MHz": 2.62, "highest_NQR_line_MHz": 0.763}, "O4": {"Vzz_1e21_V_per_m2": 2.02, "asymmetry": 0.55, "isotope": "17O", "quadrupole_coupling_size_MHz": 1.25, "highest_NQR_line_MHz": 0.357}, "O5": {"Vzz_1e21_V_per_m2": 2.71, "asymmetry": 0.12, "isotope": "17O", "quadrupole_coupling_size_MHz": 1.68, "highest_NQR_line_MHz": 0.501}, "O6": {"Vzz_1e21_V_per_m2": 3.47, "asymmetry": 0.76, "isotope": "17O", "quadrupole_coupling_size_MHz": 2.15, "highest_NQR_line_MHz": 0.592}, "O7": {"Vzz_1e21_V_per_m2": -1.89, "asymmetry": 0.19, "isotope": "17O", "quadrupole_coupling_size_MHz": 1.17, "highest_NQR_line_MHz": 0.348}, "O8": {"Vzz_1e21_V_per_m2": 2.85, "asymmetry": 0.27, "isotope": "17O", "quadrupole_coupling_size_MHz": 1.76, "highest_NQR_line_MHz": 0.522}, "O9": {"Vzz_1e21_V_per_m2": 2.48, "asymmetry": 0.28, "isotope": "17O", "quadrupole_coupling_size_MHz": 1.54, "highest_NQR_line_MHz": 0.454}, "O10": {"Vzz_1e21_V_per_m2": 3.52, "asymmetry": 0.75, "isotope": "17O", "quadrupole_coupling_size_MHz": 2.18, "highest_NQR_line_MHz": 0.601}}}, "ground_state": {"method": "r²SCAN+U", "program": "dft", "energy_above_hull_meV_per_atom": 80, "magnetic_order": "ferrimagnetic"}, "notes_on_the_results": {"notes": ["Among the atoms of Co, Vzz lies along 2 different directions.", "By Löwdin's projections, Co's d orbitals hold 6.99 electrons, and dxy + dx²−y² − (dxz + dyz)/2 − dz² is −0.55, with z along the axis of Vzz. These counts move charge from anions to cations, so they compare only between sites with like neighbours, and to about 0.03 electron. A positive imbalance makes Vzz more positive, but uneven p orbitals, which aren't counted, often outweigh it.", "Where the asymmetry is near 1, Vzz's sign and axis say little.", "The remaining notes are on the crystal's structure and ground state.", "The electrons with a U may settle in several states, and this is the lowest that a search found in this cell."]}, "run_times": {"this_property": ["r²SCAN+U single point with electric field gradients (41 atoms, 120 k-points, spin-polarised): 3.1 min on 16 vCPUs (Intel Xeon).", "r²SCAN+U single point (41 atoms, 120 k-points, spin-polarised): 3.3 min on 16 vCPUs (Intel Xeon).", "Together these used 1.7 vCPU-hours."]}}